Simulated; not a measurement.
{"formula": "KSrMnCl6", "space_group": "C2/c", "property": "orbital make-up of the electronic states", "method": {"name": "r²SCAN+U+rVV10 (U = 1.7 eV on Mn), with Löwdin's projections of the states", "program": "our DFT code", "known_error": "In our tests on eleven compounds of Cr to Ni, VASP's U, which acts on other orbitals than our DFT code's, gave the d states 1 to 9 points more of the valence edge, in one made the lowest empty state another band's, and moved the d states' centre up by up to 0.4 eV and the anion's p down by up to 0.6 in the five where those were compared, while another choice of orbitals often changes a share by 10 to 60% of itself."}, "notes": ["Our DFT code projects the states on free atoms' orbitals, made orthogonal by Löwdin's method, and our own script averages over energy, so counts and shares are approximate.", "A shell's centre is the mean energy of the middle 80% of its filled states, over all its element's atoms, and its marks are the means around their 10% and 90% points. Its count includes its share of the bonds, so a formally empty shell has one too.", "Energies are from the valence-band top, and states are counted down to −12 eV, or −17 for K 3p and Cl 3p. A shell may have gaps between its marks, so its centre is a mean and needn't be a level. Weight in a distant band can pull a mark far out, and the centre too.", "The U lowers the filled states of the shell that it acts on and raises the empty ones, so these figures depend on its size.", "The shares of the highest filled and the lowest empty state are means over any states that are degenerate with them. Those within 0.3 eV can differ, since a flatter band nearby can outweigh that state.", "The rest of the states lies in shells that aren't named, such as most elements' outer s, or in no orbital, as between the atoms. Most metals' empty p shells aren't projected on, so their neighbours' counts and shares take in part of that weight.", "The empty d shell of Sr is projected on for the shares, and not for the counts.", "The d shell of Sr is wide enough to take in part of the neighbours' states, so its weight in the filled states can be too high.", "The remaining notes are on the crystal's structure and ground state.", "In our tests on five chlorides and bromides, the gap in r²SCAN with a U was up to 1.5 eV too narrow.", "r²SCAN+U+rVV10 can choose the wrong magnetic order, or give one to a crystal that really has none."], "caution": "The crystal's structure or ground state is in some doubt; see the notes after the results.", "values": {"filled_shells": {"K 3p": {"electrons_per_atom": 6.0, "centre_eV": -11.68, "lower_mark_eV": -11.7, "upper_mark_eV": -11.6}, "Mn 3d": {"electrons_per_atom": 5.0, "centre_eV": -3.78, "lower_mark_eV": -4.7, "upper_mark_eV": -1.5}, "Cl 3p": {"electrons_per_atom": 5.6, "centre_eV": -1.86, "lower_mark_eV": -3.5, "upper_mark_eV": -0.8}}, "shares_within_0.3_eV_of_the_valence_band_top_percent": {"Cl 3p": 74, "Mn 3d": 23, "Sr 4d": 1, "the rest": 2}, "shares_within_0.3_eV_of_the_conduction_band_bottom_percent": {"Cl 3p": 56, "Mn 3d": 40, "Sr 4d": 1, "the rest": 3}, "shares_of_the_highest_filled_state_percent": {"Cl 3p": 75, "Mn 3d": 22, "Sr 4d": 1, "the rest": 2}, "shares_of_the_lowest_empty_state_percent": {"Cl 3p": 55, "Mn 3d": 40, "Sr 4d": 1, "the rest": 4}, "other_spins_edge_below_the_valence_band_top_eV": 0.43, "other_spins_edge_above_the_conduction_band_bottom_eV": 2.68, "top_and_bottom_have_opposite_spins": false}, "structure": {"cell": {"a": 7.241, "b": 11.787, "c": 12.295, "beta": 93.01}, "sites": [["K", "4a", 0, 0, 0], ["Sr", "4e", 0, 0.3208, 0.25], ["Mn", "4e", 0, 0.6641, 0.25], ["Cl", "8f", 0.1297, 0.4755, 0.8644], ["Cl", "8f", 0.1488, 0.1979, 0.8588], ["Cl", "8f", 0.2203, 0.1651, 0.3709]], "relaxed_in": "r²SCAN+U+rVV10 (U = 1.7 eV on Mn)", "starting_structure": "a calculated one from the Alexandria database"}, "ground_state": {"method": "r²SCAN+U+rVV10", "program": "our DFT code", "energy_above_hull_meV_per_atom": 84, "magnetic_order": "ferromagnetic", "kind_of_order_is_decided_in_this_method": false}, "notes_on_the_results": {"notes": ["The highest energy at which K 3p holds most of the states is −11.57 eV, and the next band begins 6.85 eV above that.", "The remaining notes are on the crystal's structure and ground state.", "The crystal's relaxation began in space group P-31c with 18 atoms in the primitive cell, and didn't keep that symmetry.", "The magnetic order is undecided, since the lowest states are too close to rank with confidence.", "The electrons with a U may settle in several states, and this is the lowest that a search found in this cell."]}, "run_times": {"this_property": ["Our DFT code, r²SCAN+U+rVV10 single point with density of states, 2 runs (18 atoms, 75 k-points, 405-point k-mesh for the density of states, spin-polarised): 60 s to 2.9 min each on 16 vCPUs.", "Of these, the runs added for the analysis of the shells (methods run: r²SCAN+U+rVV10) used 47 vCPU-minutes.", "Of these, the runs added for the analysis of the band edges (methods run: r²SCAN+U+rVV10) used 16 vCPU-minutes.", "A calculation may also rest on runs that weren't added for it."]}}